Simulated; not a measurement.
{"formula": "In3SbS6", "space_group": "P2_1/m", "property": "Bader charges", "method": {"name": "r²SCAN+rVV10, with Bader's analysis of the density", "program": "our DFT code", "known_error": "In our tests on over 100 crystals, our DFT code's and VASP's mean charges of an element differed by 0.01 e in the median, and by about 0.3 e at most, in perchlorates, where our DFT code's match a calculation with all the electrons."}, "notes": ["Sites are numbered by element in the order of the structure's list, and are given only where an element's atoms differ by 0.05 e or more.", "A Bader charge is not an oxidation state: in a salt it's usually smaller, and in an alloy it also counts how the atoms share the space.", "Our own script averages the atoms' charges, and gives any maximum of the density on a bond between two like atoms of a non-metal or metalloid to those atoms.", "The values leave out spin–orbit coupling.", "The remaining notes are on the crystal's structure and ground state.", "The gap in r²SCAN+rVV10 is typically 20 to 30% too narrow, by our tests."], "caution": "The crystal's structure or ground state is in some doubt; see the notes after the results.", "structure": {"cell": {"a": 12.274, "b": 3.861, "c": 10.661, "beta": 114.55}, "sites": [["In", "2e", 0.0306, 0.25, 0.152], ["In", "2e", 0.3671, 0.25, 0.8963], ["In", "2e", 0.788, 0.25, 0.5088], ["Sb", "2e", 0.4086, 0.25, 0.3196], ["S", "2e", 0.0656, 0.25, 0.4003], ["S", "2e", 0.1086, 0.25, 0.9591], ["S", "2e", 0.4107, 0.25, 0.557], ["S", "2e", 0.5815, 0.25, 0.9187], ["S", "2e", 0.7469, 0.25, 0.2608], ["S", "2e", 0.7554, 0.25, 0.7298]], "relaxed_in": "r²SCAN+rVV10", "starting_structure": "a calculated one from the Alexandria database"}, "values": {"mean_charges_e": {"In": 1.4, "Sb": 1.33, "S": -0.92}, "charges_of_unlike_sites_e": {"S1": -0.87, "S2": -0.92, "S3": -0.94, "S4": -0.96, "S5": -0.91, "S6": -0.93}, "mean_basin_volumes_Å3": {"In": 16.2, "Sb": 20.3, "S": 26.8}}, "ground_state": {"method": "r²SCAN+rVV10", "program": "our DFT code", "energy_above_hull_meV_per_atom": 32, "magnetic_order": "none"}, "notes_on_the_results": {"notes": ["The remaining notes are on the crystal's structure and ground state.", "The crystal's relaxation moved far from the starting structure.", "The crystal's strongest bonds, judged by their lengths, formed layers before its relaxation, and now form a three-dimensional network."]}, "run_times": {"this_property": ["Our DFT code, r²SCAN+rVV10 single point with Bader charges (20 atoms, 84 k-points): 17 s on 16 vCPUs (AMD EPYC)."]}}